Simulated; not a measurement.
{"formula": "Mg2HgZn2Se5", "space_group": "I-4m2", "property": "Raman spectrum", "method": {"name": "harmonic modes at Γ, from force constants by displacements in r²SCAN+rVV10, and Born charges and Raman tensors by perturbation theory in r²SCAN, with Placzek's formula for a powder's areas at 532 nm and 300 K, off resonance", "program": "The DFT code, with our own scripts for the modes, their symmetries and their areas", "known_error": "In our tests on 40 insulators, half of 110 measured Raman lines were met within 1.4%, and nine in ten within 7%; the line of largest area was the one that is measured strongest in 8 of 10 crystals (whose spectra we took from memory), and no efficiency was set against a measured one."}, "notes": ["Strongest means of largest area. Widths aren't calculated, and a narrow line may stand taller.", "Only a few kinds of bond are examined in naming a mode's motion, so it may also stretch others.", "The values leave out spin–orbit coupling.", "The remaining notes are on the crystal's structure and ground state.", "The gap in r²SCAN+rVV10 is typically 20 to 30% too narrow, by our tests."], "caution": "Some of these results are doubtful; see the notes after them.", "structure": {"cell": {"a": 4.123, "c": 29.506}, "sites": [["Mg", "4e", 0, 0, 0.1987], ["Hg", "2a", 0, 0, 0], ["Zn", "4e", 0, 0, 0.3985], ["Se", "2c", 0, 0.5, 0.25], ["Se", "4f", 0, 0.5, 0.0562], ["Se", "4f", 0, 0.5, 0.6475]], "relaxed_in": "r²SCAN+rVV10", "starting_structure": "a calculated one, made by putting other elements into a structure from the Materials Project or the Crystallography Open Database and relaxing it with the learned potential PET-OMat"}, "values": {"lines_allowed_by_symmetry": 18, "strongest_line_cm-1": 89, "strongest_line_percent_of_area": 47, "strongest_line_efficiency_1e-9_per_cm_per_sr": 250, "total_efficiency_1e-9_per_cm_per_sr": 540, "lines": [{"frequency_cm-1": 24, "symmetry": "E", "area_percent_of_strongest": null, "kinetic_energy_and_motion": "Hg 55%, Se 28%"}, {"frequency_cm-1": 47, "symmetry": "E", "area_percent_of_strongest": null, "kinetic_energy_and_motion": "Se 50%, Zn 42%"}, {"frequency_cm-1": 59, "symmetry": "E", "area_percent_of_strongest": 4, "kinetic_energy_and_motion": "Se 63%, Zn 23%"}, {"frequency_cm-1": 75, "symmetry": "E", "area_percent_of_strongest": 2, "kinetic_energy_and_motion": "Se 69%, Mg 21%"}, {"frequency_cm-1": 80, "symmetry": "B2", "area_percent_of_strongest": 3, "kinetic_energy_and_motion": "Se 48%, Hg 43%"}, {"frequency_cm-1": 89, "symmetry": "A1", "area_percent_of_strongest": 100, "kinetic_energy_and_motion": "Se 60%, Zn 37%"}, {"frequency_cm-1": 139, "symmetry": "B2", "area_percent_of_strongest": "<1", "kinetic_energy_and_motion": "Se 52%, Zn 24%, Hg 20%"}, {"frequency_cm-1": 154, "symmetry": "E", "area_percent_of_strongest": 10, "kinetic_energy_and_motion": "Se 81%"}, {"frequency_cm-1": 174, "symmetry": "A1", "area_percent_of_strongest": 32, "kinetic_energy_and_motion": "Se 90%"}, {"frequency_cm-1": 184, "symmetry": "B2", "area_percent_of_strongest": 2, "kinetic_energy_and_motion": "Se 87%"}, {"frequency_cm-1": 195, "symmetry": "E", "area_percent_of_strongest": 3, "kinetic_energy_and_motion": "Se 56%, Zn 44%; stretches Zn–Se"}, {"frequency_cm-1": 204, "symmetry": "B2", "area_percent_of_strongest": 5, "kinetic_energy_and_motion": "Zn 56%, Se 43%; stretches Zn–Se"}, {"frequency_cm-1": 206, "symmetry": "E", "area_percent_of_strongest": 17, "kinetic_energy_and_motion": "Se 53%, Zn 46%; stretches Zn–Se"}, {"frequency_cm-1": 221, "symmetry": "A1", "area_percent_of_strongest": 12, "kinetic_energy_and_motion": "Zn 58%, Se 41%; stretches Zn–Se"}, {"frequency_cm-1": 274, "symmetry": "E", "area_percent_of_strongest": 4, "kinetic_energy_and_motion": "Mg 76%, Se 24%; stretches Mg–Se"}, {"frequency_cm-1": 283, "symmetry": "E", "area_percent_of_strongest": 8, "kinetic_energy_and_motion": "Mg 75%, Se 25%; stretches Mg–Se"}, {"frequency_cm-1": 317, "symmetry": "B2", "area_percent_of_strongest": 6, "kinetic_energy_and_motion": "Mg 79%, Se 19%; stretches Mg–Se"}, {"frequency_cm-1": 338, "symmetry": "A1", "area_percent_of_strongest": 7, "kinetic_energy_and_motion": "Mg 91%; stretches Mg–Se"}], "optical_modes_by_where_symmetry_allows_them": {"Raman": "4A1", "Raman and infrared": "5B2 + 9E"}, "mean_electronic_permittivity": 6.04}, "ground_state": {"method": "r²SCAN+rVV10", "program": "dft", "energy_above_hull_meV_per_atom": 29, "magnetic_order": "none"}, "notes_on_the_results": {"notes": ["Its lines under 50 cm⁻¹ aren't counted among the strongest, in the shares or in the efficiencies. They lie close to the laser's own line, and their areas go nearly as the inverse square of an unsure frequency. As calculated, and in percent of the strongest line above 50 cm⁻¹, those areas are 870 at 24 and 25 at 47 cm⁻¹.", "In the vibration at 89 cm⁻¹, with the largest move of an atom taken as 0.1 Å, the first-order changes of length include 0.00 to +0.02 Å for Zn–Se (2.46 to 2.47 Å long), −0.03 Å for Mg–Se (2.56 Å long) and +0.04 Å for Hg–Se (2.65 Å long).", "For the three strongest lines above 50 cm⁻¹, the sites with at least 15% of the kinetic energy are: Se3 (43%), Zn (37%) and Se2 (17%) in the A1 line at 89 cm⁻¹; Se2 (53%) and Se3 (38%) in the A1 line at 174 cm⁻¹; Se2 (53%) and Zn (46%) in the E line at 206 cm⁻¹. An element's sites are numbered in the structure's order.", "With a least direct gap of only 1.41 eV in r²SCAN+rVV10, the Raman strengths are rough, and in our test a gap of 1.2 eV gave ZnO the wrong strongest line. They grow fast as a gap narrows, so any error in the gap shows in them, and a laser of 2.33 eV that is near the real gap, or above it, gives other strengths, by resonance.", "Polar modes are given at their transverse frequencies, with only the Raman area that is scattered within about 15 cm⁻¹ of those. Their longitudinal and oblique waves scatter at other frequencies, up to 349 cm⁻¹, and are left out of the lines, the total and the shares.", "A separate calculation of its harmonic spectrum, by frozen waves, found no imaginary mode at its own wavevectors."]}, "run_times": {"this_property": ["r²SCAN+rVV10 finite-difference Γ-point phonons with their ground state (10 atoms, 128 k-points): 8 s on one H100 GPU.", "r²SCAN DFPT permittivity and Born charges with their ground state (10 atoms, 128 k-points, further k-points of its own for the field's response): 5 s on one H100 GPU.", "r²SCAN DFPT Raman tensors and χ⁽²⁾ with their ground state (10 atoms, 49 k-points, 200-point k-mesh for the density and further k-points of its own for the field's response): 5.6 min on 16 vCPUs (AMD EPYC).", "Together these used 89 vCPU-minutes and 13 s of an H100."]}}